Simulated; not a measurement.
{"formula": "LiTlS", "space_group": "P4/nmm", "property": "point defect", "of": {"defect": "N on S's site"}, "method": {"name": "r²SCAN+rVV10 supercell at one k-point, searched from several starting structures in PBEsol, corrected for its size, and set against HSE06's band edges", "program": "VASP 6.6.1, with our DFT code for the band edges and the permittivity, and pydefect 0.10.1 for the correction", "known_error": "Twenty-four acceptors' levels were 0.26 eV from measured ones on average, and mostly too deep; formation energies were 0.5 eV off for Schottky and Frenkel pairs, nearly all in halides, and a like calculation of neutral oxygen vacancies was 0.8 eV off."}, "notes": ["N₂ is taken as no richer than at 1000 K and 1 bar, and all else is at 0 K.", "The remaining notes are on the crystal's structure and ground state.", "The gap in r²SCAN+rVV10 is typically 20 to 30% too narrow, by our tests.", "With spin–orbit coupling a gap in r²SCAN+rVV10 is usually too narrow, so it needn't be nearer the real one than the gap without."], "caution": "Some of these results are doubtful; see the notes after them.", "structure": {"origin_choice": 2, "cell": {"a": 3.919, "c": 8.35}, "sites": [["Li", "2a", 0.75, 0.25, 0], ["Tl", "2c", 0.25, 0.25, 0.3427], ["S", "2c", 0.25, 0.25, 0.8288]], "relaxed_in": "r²SCAN+rVV10", "starting_structure": "a calculated one, made by putting other elements into a structure from the Materials Project or the Crystallography Open Database and relaxing it with the learned potential PET-OMat"}, "values": {"host_band_gap_eV": 1.51, "stable_charges": null, "transition_levels": [{"charges": "+3/+2", "above_valence_band_eV": null, "below_conduction_band_eV": null}, {"charges": "+2/+1", "above_valence_band_eV": null, "below_conduction_band_eV": null}, {"charges": "+1/0", "above_valence_band_eV": null, "below_conduction_band_eV": null}, {"charges": "0/-1", "above_valence_band_eV": null, "below_conduction_band_eV": null}], "formation_energy_with_fermi_level_at_valence_band_top_eV": {"+3": null, "+2": null, "+1": null, "0": 3.81, "-1": 4.49}, "formation_energy_with_fermi_level_in_mid_gap_eV": null, "growth_for_these_energies": {"favours_the_defect": "most", "chemical_potentials_from_elements_at_0_K_eV": {"N": -1.03, "S": -1.25}, "in_equilibrium_with": ["the phases into which the crystal would decompose, in its place", "N₂ gas at 1000 K and 1 bar", "elemental Tl", "solid Tl₂S from the Materials Project"]}, "unpaired_electrons": {"+3": null, "+2": null, "+1": 0, "0": 1, "-1": 0}, "capture_of_a_carrier": {"charge_before": 0, "captures": "electron", "zero_phonon_line_eV": 0.83, "relaxation_energy_eV": 0.43, "mean_phonon_energy_meV": 35, "huang_rhys_factor": 12.1, "classical_barrier_to_nonradiative_capture_eV": 0.09, "emission_peak_if_radiative_eV": 0.4, "emission_width_at_300_K_eV": 0.38}}, "ground_state": {"method": "r²SCAN+rVV10", "program": "our DFT code", "energy_above_hull_meV_per_atom": 34, "magnetic_order": "none"}, "notes_on_the_results": {"notes": ["Charges from +3 to −1 were calculated, in a supercell of 48 atoms whose images lie 11.1 Å apart. There, at one mean-value k-point, away from Γ, VASP relaxed a range of defect structures with PBEsol, and then, with r²SCAN+rVV10, the best at each charge that the defect held. A relaxation stops, often at its first step in the second functional, once it is predicted to gain under 4 meV more in the first or 8 meV in the second, and that gain is counted. One that runs out of steps may have up to 50 meV left. The size correction (after Kumagai and Oba) uses a static permittivity of 12 to 83 by axis.", "Aligned by the mean electrostatic potential, HSE06's valence-band top lies 0.24 eV below r²SCAN+rVV10's, and its conduction-band bottom 0.06 eV above r²SCAN+rVV10's, whose gap is 1.21 eV with the supercell's settings. These values leave out spin–orbit coupling, which narrows the ground state's gap by 0.15 eV. Unless it is said below, a deep level stays put while those edges move, so its depth changes by that edge's shift.", "At a charge of −1, it has 4 Li at 2.06 Å and 2 Tl at 2.43 Å, where S had 4 Li at 2.43 Å and 4 Tl at 3.12 Å (of which 2 Tl are now 3.45 Å away), and lies 0.3 Å off the site, and 2 Tl atoms have moved 0.9 to 1.0 Å towards the defect's site. At a charge of 0, with one unpaired electron and 72% of the atoms' spin on one N, it has 4 Li at 2.06 to 2.10 Å and 2 Tl at 2.53 to 2.61 Å, where S had 4 Li at 2.43 Å and 4 Tl at 3.12 Å (of which 2 Tl are now 3.60 Å away), and lies 0.5 Å off the site, and 2 Tl atoms have moved 0.8 to 0.9 Å towards the defect's site. At a charge of +2, with one unpaired electron and 60% of the atoms' spin on one N, it has 1 S at 1.65 Å, 1 Li at 1.95 Å and 2 Tl at 2.50 to 2.58 Å, where S had 4 Li at 2.43 Å and 4 Tl at 3.12 Å (of which 3 Li are now 3.77 to 5.14 Å away and 2 Tl are now 5.30 to 5.37 Å away), and lies 2.6 Å off the site. At a charge of +3, with two unpaired electrons and 81% of the atoms' spin on one N and one S, it has 1 S at 1.58 Å, 1 Li at 1.98 Å and 2 Tl at 2.71 to 2.77 Å, where S had 4 Li at 2.43 Å and 4 Tl at 3.12 Å (of which 3 Li are now 3.84 to 5.20 Å away and 2 Tl are now 5.37 to 5.41 Å away), and lies 2.7 Å off the site.", "These energies put the crystal 34 meV per atom above its competing phases of other formulas, so it is taken as level with them, which narrows the chemical potentials' range or fixes them.", "At a charge of 0 the defect can capture an electron from the conduction-band bottom, which frees 0.83 eV. The atoms then move, and give 0.43 eV to phonons, so the emission peaks at 0.40 eV. Of that relaxation, 0.20 eV is the correction for the cell's size, mostly for the ions' polarisation beyond it. The motion and its forces are only those within the cell. By the forces that set off that motion, the phonons' mean energy is 35 meV, and so the Huang–Rhys factor is 12. That makes the band 0.29 eV wide at half its height in the cold, and 0.38 eV at 300 K. The two states' parabolas cross 0.09 eV up, which is the classical barrier to capture without light. Any error in HSE06's gap passes into these energies. Stiff modes rule the phonons' mean energy, so the Huang–Rhys factor is a lower bound. In our tests in GaN, this method's emission peaks were 0.15 to 0.9 eV too low.", "At a charge of −1 at least one starting structure didn't settle, or rearranged the whole cell, and is left out. The best structure at a charge of −1 came from the search for a trapped hole, one of whose distortions stays when the hole is taken out. That search was then made again. Each of those new best structures, as PBEsol had it, was also relaxed at the charges beside its own, which gave no clearly lower state in which the defect holds its charge. Such a structure was kept in place of the first search's only if r²SCAN+rVV10 put it over 0.05 eV lower, both with and without the size correction and the band edges' moves. As a check, the structure that traps the hole was relaxed in r²SCAN+rVV10 without it, at a charge of −1. It ended level with the state that is counted. As a check on the capture, its final charge was relaxed in r²SCAN+rVV10 from the initial charge's structure. It ended level with the state that is counted.", "The closed shell at a charge of +1 came out unstable beside a stable open one, from whose structure it wasn't started. So a lower form or spin of it may have been missed, and its energy and levels aren't settled. That charge may be the lowest in mid-gap, so the energy there isn't settled.", "These numbers aren't settled, and are only for information. With the Fermi level at the valence-band top, the formation energy came out at 3.44 eV at a charge of +1.", "Its structure at a charge of +1 isn't described here, and may differ by bonds that are broken or made. Each charge's spin was chosen at a k-point that splits degenerate levels, and in PBEsol unless another came close there, so a higher one may be the true one. At a charge of +2 and +3 it has moved so far that it is really an interstitial beside a vacancy. Only the nearest neighbours are listed, so longer bonds may be left out.", "With two or more holes, this defect may have a lower structure than the search found, since the atoms around it can then bond or move in more ways than were tried. So the values that this is likeliest to change aren't given, and the others are for the structures that were found."]}, "run_times": {"this_property": ["Our DFT code, r²SCAN single point, 2 runs (6 atoms): 5 s (64 k-points) and 7 s (294 k-points) on 4 vCPUs (Intel Xeon).", "Our DFT code, r²SCAN single point with band energies, 4 runs (6 atoms): from 5 s (64 k-points, bands at 20 k-points) to 8 s (64 k-points, bands at 64 k-points) on 4 vCPUs (Intel Xeon), summing to 24 s.", "Our DFT code, HSE06 single point with band energies (6 atoms, 128 k-points, bands at 4 k-points): 35 s on 16 vCPUs (Intel Xeon).", "Our DFT code, r²SCAN DFPT Γ-point phonons, permittivity and Born charges with their ground state (6 atoms, 128 k-points, further k-points of its own for the field's response): 31 s on 16 vCPUs (Intel Xeon).", "Our DFT code, r²SCAN DFPT Γ-point phonons with their ground state (6 atoms, 432 k-points): 33 s on 16 vCPUs (Intel Xeon).", "pydefect, finite-size charge corrections, 41 runs: 2 to 6 s each on 4 vCPUs, summing to 2.0 min.", "Its runs, timed or not, include those on the perfect crystal, and any on an element, but not those behind its hull of competing phases."]}}